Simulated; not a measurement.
{"formula": "Ce2U3O10", "space_group": "P-1", "property": "relaxed structure and formation energy", "method": {"name": "r²SCAN+U (U = 1 eV on Ce and 1 eV on uranium)", "program": "dft", "known_error": "On oxides and halides of Ce and uranium in our tests, it missed measured formation enthalpies by 0.04 eV per atom on average."}, "notes": ["A learned potential took the relaxation's first steps, and DFT finished it. No distortion of lower symmetry was looked for, except any that an order of spins or orbitals brings, so the crystal may be unstable against one.", "The values with spin–orbit coupling rest on a further run, with no atom moved and the spins started along c. All the others leave it out.", "The hull is built from a list of measured and predicted phases of these elements, in the same method. Most of those were relaxed by a learned potential and then loosely by DFT, which in a few left the potential's cell as it was.", "The energies of the metals with a U, and of O₂, F₂ and Cl₂, each have a shift that is fitted to measured formation enthalpies.", "The states at the Fermi level are averaged over about 0.1 eV.", "A label such as U1 counts that element's sites, in the structure's order.", "The formation energy is relative to Ce's fitted energy, uranium's fitted energy and O₂'s fitted energy.", "The moments on uranium are the spins alone, without the orbital moment, which opposes the spin and is usually as large or larger. The real moments on uranium, and their order, may be quite different, or they may vanish.", "Uranium has no stable isotope, so this crystal is radioactive.", "The formation energy isn't corrected for spin–orbit coupling.", "r²SCAN+U can choose the wrong magnetic order, or give one to a crystal that really has none."], "caution": "Some of these results are doubtful; see the notes after them.", "values": {"formation_energy_eV_per_atom": -3.744, "energy_above_hull_meV_per_atom": 6, "band_gap_eV": 0.0, "states_at_fermi_level_per_eV_per_atom": 0.43, "unenhanced_sommerfeld_coefficient_mJ_per_K2_per_mol_of_atoms": 1.02, "density_g_per_cm3": 9.37, "volume_Å3_per_atom": 13.64, "magnetic_order": "ferromagnetic", "kind_of_order_is_decided_in_this_method": true, "net_moment_μB_per_formula_unit": 6.0, "band_gap_with_spin_orbit_eV": 0.0, "states_at_fermi_level_with_spin_orbit_per_eV_per_atom": 0.47, "dimensions_of_bonding": 3, "is_polar": false, "nearest_neighbours_Å": {"U–O": 2.2, "Ce–O": 2.36}, "neighbours": {"Ce": "8 O at 2.36 to 2.48 Å [CeO₈ cube]", "U1": "8 O at 2.20 to 2.45 Å [UO₈ cube]", "U2": "8 O at 2.25 to 2.47 Å [UO₈ cube]", "O1": "3 U (1 at 2.23, 1 at 2.35 and 1 at 2.44 Å) and 1 Ce at 2.48 Å", "O2 and O3": "2 U at 2.28 to 2.40 Å and 2 Ce at 2.37 to 2.42 Å", "O4": "2 U at 2.20 and 2.47 Å and 2 Ce at 2.40 and 2.43 Å", "O5": "3 U (1 at 2.25, 1 at 2.43 and 1 at 2.45 Å) and 1 Ce at 2.36 Å"}, "shortest_distances_of_other_pairs_Å": {"Ce–Ce": 3.84, "Ce–U": 3.84, "U–U": 3.85}, "lowest_mixture_of_other_formulas": [{"formula": "CeUO4", "space_group": "R-3m", "share_of_atoms": 0.8, "formation_energy_eV_per_atom": -3.764, "structure_is_from": "the Materials Project"}, {"formula": "UO2", "space_group": "Cmce", "share_of_atoms": 0.2, "formation_energy_eV_per_atom": -3.696, "structure_is_from": "our own calculations"}], "energy_above_that_mixture_meV_per_atom": 6}, "structure": {"cell": {"a": 5.471, "b": 6.682, "c": 6.7, "alpha": 80, "beta": 66.28, "gamma": 65.87}, "sites": [["Ce", "2i", 0.1964, 0.4012, 0.2012], ["U", "1a", 0, 0, 0], ["U", "2i", 0.4018, 0.8004, 0.3977], ["O", "2i", 0.0259, 0.0925, 0.2926], ["O", "2i", 0.168, 0.2921, 0.8926], ["O", "2i", 0.2569, 0.5105, 0.4904], ["O", "2i", 0.329, 0.7158, 0.0856], ["O", "2i", 0.4668, 0.9085, 0.6957]], "relaxed_in": "r²SCAN+U (U = 1 eV on Ce and 1 eV on uranium)", "before_relaxation": {"source": "a calculated one from the Alexandria database", "space_group": "C2/m", "cell": {"a": 12.159, "b": 5.442, "c": 8.577, "beta": 134.84}, "sites": [["Ce", "4i", 0.1991, 0, 0.7992], ["U", "2a", 0, 0, 0], ["U", "4i", 0.3999, 0, 0.6], ["O", "4h", 0, 0.2615, 0.5], ["O", "8j", 0.092, 0.2499, 0.897], ["O", "8j", 0.2001, 0.2444, 0.305]]}}, "notes_on_the_results": {"notes": ["The crystal's relaxation began in space group C2/m with 15 atoms in the primitive cell, and didn't keep that symmetry.", "Through its 8 O, Ce shares edges with 3 Ce and 9 U. Through its 8 O, each U shares edges with 6 Ce and 6 U.", "Another structure of this formula, one from the Materials Project in space group C2/m, lies 9 meV per atom above the crystal.", "Occupations of the f shells' natural orbitals, out of 1 for each spin, with U = 1 eV on Ce and 1 eV on uranium: Ce, majority 0.56, 0.09, 0.05, 0.03, 0.02 × 3 and minority 0.07, 0.03 × 2, 0.02 × 4; U1, majority 0.98, 0.30, 0.25, 0.14, 0.09 × 2, 0.07 and minority 0.19, 0.12, 0.09, 0.07 × 2, 0.06, 0.04; U2, majority 0.95, 0.93, 0.17, 0.11, 0.06 × 2, 0.05 and minority 0.13, 0.07, 0.06, 0.05, 0.04 × 2, 0.03. These 5f orbitals are found without spin–orbit coupling, which would mix them, so the real states are combinations of them.", "The electrons with a U may settle in several states, and this is the lowest that a search found in this cell. The orbitals with a U have less symmetry than the starting structure, and the atoms were free to follow. An order of f orbitals can distort a crystal far more here than it really does. The moment on Ce is the spin alone, without the orbital moment, which opposes the spin and is usually larger.", "Any gap is under 0.05 eV. Its Fermi level lies about 0.1 eV below a gap of about 0.4 eV, with 1 hole between them for every 15 atoms.", "The crystal comes out as a metal with its U, which suits insulators: a U favours moments, and an order of charges or orbitals that would open a gap can be missed."]}, "run_times": {"relaxation_and_ground_state": ["The learned potential PET-OMat, first guess at the structure, which DFT may not use (15 atoms): 8 s on 4 vCPUs (AMD EPYC).", "r²SCAN+U single point, 3 runs (15 atoms): from 2.0 min to 6.3 min (both of those: 45 k-points, spin-polarised) on 4 vCPUs (Intel Xeon), summing to 11 min.", "r²SCAN+U single point, 83 runs: from 17 s (15 atoms, 96 k-points, spin-polarised, light settings) to 20 min (30 atoms, 72 k-points, spin-polarised, light settings) on 16 vCPUs, summing to 5.9 h.", "r²SCAN+U single point, 7 runs (spin-polarised): from 7.3 min (30 atoms, 320 k-points) to 76 min (30 atoms, 240 k-points) on 32 vCPUs, summing to 3.7 h.", "r²SCAN+U search for the lowest filling of the orbitals, 2 runs (15 atoms, spin-polarised, light settings): 4.5 min (18 k-points) and 6.6 min (3×3×3 k-mesh) on 4 vCPUs (Intel Xeon).", "r²SCAN+U search for the lowest filling of the orbitals (30 atoms, 12 k-points, spin-polarised, light settings): 3.8 min on 16 vCPUs (Intel Xeon).", "r²SCAN+U relaxation, 4 runs (spin-polarised): from 5.3 min (15 atoms, 210 k-points, 2 steps) to 39 min (15 atoms, 180 k-points, 10 steps) on 16 vCPUs, summing to 60 min.", "r²SCAN+U relaxation, 5 runs (30 atoms, spin-polarised): from 43 min (60 k-points, 10 steps) to 4.5 h (120 k-points, 16 steps) on 32 vCPUs (Intel Xeon), summing to 14 h.", "r²SCAN+U relaxation, with its SCF unconverged, 5 runs (spin-polarised): from 85 s (15 atoms, 180 k-points) to 50 min (30 atoms, 240 k-points) on 16 vCPUs, summing to 75 min.", "r²SCAN+U single point, with its SCF unconverged, 4 runs (30 atoms, spin-polarised): from 11 min (72 k-points, light settings) to 52 min (240 k-points) on 16 vCPUs (Intel Xeon), summing to 2.3 h.", "r²SCAN+U single point, with its SCF unconverged (30 atoms, 320 k-points, spin-polarised): 19 min on 32 vCPUs (Intel Xeon).", "r²SCAN+U single point with band energies, 3 runs (15 atoms, 504 k-points, spin-polarised): from 4.0 min (bands at 30 k-points) to 7.2 min (bands at 577 k-points) on 16 vCPUs (Intel Xeon), summing to 17 min.", "r²SCAN+U single point with density of states (15 atoms, 150 k-points, 1,200-point k-mesh for the density of states, spin-polarised): 3.0 min on 16 vCPUs (Intel Xeon).", "r²SCAN+U+SOC single point with density of states (15 atoms, 150 k-points, 1,200-point k-mesh for the density of states): 27 min on 16 vCPUs (Intel Xeon).", "Together these used 759 vCPU-hours."]}}